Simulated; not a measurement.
{"material": "amorphous SiO₂/largely crystalline HfO₂ with an oxide layer of 50% Tl and 50% Y", "family": "dipole layers between amorphous silica and largely crystalline hafnia", "design": {"dopant": "Y", "codopant": "Tl", "share": 50}, "added_cations_1e14_per_cm2": {"Tl": 3.63, "Y": 3.63}, "method": "Learned potentials made this structure. NEP89 quenched the two films, and PET-MAD relaxed them, and then, with every mass set to 25 u, melted the middle of the stack at 5000 K, held it at 3200 K for 4.5 ps, cooled it to 1400 K in 9 ps and then to 100 K, and relaxed it. r²SCAN at 500 eV (PAW, Γ point, dipole correction) then relaxed it for up to 12 steps, towards 0.12 eV/Å. Atoms tagged 0 stayed where the potentials put them, and those tagged 2 moved as one body. The undoped stacks' and crystalline oxides' values were calculated beforehand in the DFT code, with the same PAW files. A threshold shift is the vacuum step of a blank, which is the same stack with a layer of HfO₂, less this stack's.", "check_against_measurements": "This method missed its check: for six elements, differences between mean shifts were 0.32 V off, where 0.25 was allowed and predicting no change gives 0.44. That supports a large change's direction, and not its size. The other quantities are unchecked. No measured shift was compared for Tl. Measured with Y alone, in other stacks: −0.14 V for 0.1 nm of its oxide, and −0.22 V for 0.7 nm (Zheng et al., IEEE Transactions on Electron Devices, 2022).", "limits": "There is no silicon channel, gate metal or fixed charge, and the layer was put at the interface by hand. The potentials have no explicit long-range electrostatics. PET-MAD's energies favour large dipoles more than r²SCAN's do, so it probably exaggerates differences between layers. The slab's free faces can set its gap. The melt's height is fixed by an assumed volume for each oxide, which the added thickness mostly repeats.", "note": "This is one small glass. Its step scatters from glass to glass by 0.6 to 1.2 V, depending on the layer, so only the mean of many is a prediction. A state's shares are as the DFT code divides it among the atoms, and another division would give other shares.", "zero_of_the_shifts": "The blank only adds HfO₂ to HfO₂, which should shift nothing, yet its vacuum step lies 0.26 ± 0.05 V from that of the stack with no layer, for an unknown cause. So the zero of these shifts is unsure by about that much, and those from the blank were mostly more negative than the measured ones.", "threshold_shift_of_all_cells_V": {"mean": -0.823, "standard_error": 0.08, "cells": 124, "mean_from_the_stack_with_no_layer": -0.56}, "r2SCAN": {"vacuum_step_hafnia_less_silica_eV": -0.888, "slab_gap_eV": 3.605, "highest_filled_state_shares": {"O": 0.95, "Si": 0.0, "Hf": 0.05, "Tl": 0.0, "Y": 0.0}, "lowest_empty_state_shares": {"O": 0.36, "Si": 0.01, "Hf": 0.26, "Tl": 0.36, "Y": 0.01}, "threshold_shift_V": -0.787, "largest_force_left_eV_per_angstrom": 0.075, "dopants": {"Tl": {"effective_coordination_number": 4.46, "oxygen_bond_angstrom": 2.727, "share_of_its_oxygens_on_Si": 0.78, "share_of_its_oxygens_on_Hf": 0.33}, "Y": {"effective_coordination_number": 5.9, "oxygen_bond_angstrom": 2.286, "share_of_its_oxygens_on_Si": 0.43, "share_of_its_oxygens_on_Hf": 0.67}}, "Si_O_Si_bridges": 43, "oxygens_on_one_Si": 10, "O_O_bonds": 0}, "structure_from_the_learned_potentials": {"cell_angstrom": [10.5, 10.5, 29.0], "elements": "O O O Si O O O Si Si Si O O O O Si O O O O O O O O O O Si Si O O O Si Si O Si O O Si O O O Si Si Si O Si O O Si O O O O O O O O Si O Si O O Si Si O Si O Si Si O Si O O O Hf O O Hf O O Hf O O O Hf O O Hf Hf Hf O O Hf Hf O O O Hf Hf O O O O O O O Hf O Hf Hf Hf O O O O O O O Hf O O Hf O O Hf O Hf O O O Hf Hf O Hf O O O O O O O O Hf Hf O O O O O Tl Tl O O Y Y O Y Tl O Tl Y", "tags": "1001110110101101100000101001101011100010000010100111001000101100001101112212211111121222211122112122221221111212122211112211211111112121122221211111111111111111", "positions_angstrom": [[6.389, 9.33, 12.172], [8.244, 7.063, 5.07], [1.873, 1.411, 6.889], [5.647, 4.944, 11.967], [1.605, 3.482, 12.727], [2.912, 5.946, 9.686], [1.326, 9.439, 7.158], [6.991, 6.807, 10.477], [9.932, 2.695, 9.561], [7.905, 9.722, 8.366], [7.777, 1.765, 13.169], [9.821, 8.393, 6.348], [8.843, 10.176, 11.979], [0.862, 2.912, 10.212], [4.308, 3.884, 6.279], [4.644, 10.27, 10.526], [5.364, 4.788, 10.322], [9.495, 9.501, 8.695], [7.973, 9.884, 5.155], [5.726, 4.216, 5.555], [7.394, 2.097, 5.422], [3.8, 10.243, 7.384], [10.38, 1.444, 13.065], [7.485, 3.846, 7.472], [7.45, 6.036, 9.137], [7.238, 3.66, 5.859], [0.405, 1.994, 6.639], [3.236, 3.644, 10.514], [6.992, 5.89, 11.814], [1.698, 5.361, 7.625], [4.999, 8.893, 11.371], [2.68, 9.256, 8.006], [6.223, 3.713, 12.855], [3.44, 0.703, 9.981], [9.039, 1.899, 10.686], [7.784, 0.582, 7.485], [1.443, 4.853, 6.095], [3.001, 4.612, 5.584], [6.837, 3.254, 15.446], [8.394, 4.509, 5.08], [8.338, 4.94, 8.33], [3.43, 1.327, 7.279], [1.965, 6.646, 8.564], [0.536, 7.417, 8.622], [7.699, 9.365, 11.211], [4.382, 4.26, 7.882], [9.249, 4.171, 9.412], [0.031, 8.687, 7.751], [7.431, 8.528, 7.327], [2.398, 10.014, 9.439], [3.865, 8.503, 12.426], [8.202, 7.869, 10.849], [0.649, 3.451, 6.002], [0.347, 5.81, 5.292], [7.219, 9.988, 9.78], [4.195, 2.248, 6.192], [9.213, 5.822, 5.607], [9.158, 5.789, 7.234], [7.366, 3.184, 13.898], [9.852, 1.128, 5.758], [4.401, 5.618, 12.65], [2.054, 2.917, 11.324], [8.248, 0.815, 5.931], [3.086, 7.684, 7.946], [8.273, 8.459, 5.912], [10.147, 2.132, 8.034], [0.454, 6.874, 15.296], [3.963, 4.643, 9.488], [3.798, 1.894, 8.751], [9.036, 1.292, 12.237], [2.684, 1.361, 11.267], [5.593, 7.691, 10.379], [9.293, 1.089, 21.654], [5.37, 9.926, 22.355], [1.599, 4.373, 18.636], [4.096, 2.783, 23.552], [5.569, 6.246, 22.042], [8.772, 4.056, 14.033], [9.607, 8.006, 21.197], [3.314, 4.871, 19.573], [3.478, 6.212, 18.003], [2.392, 6.511, 20.384], [5.128, 0.86, 17.566], [2.989, 7.809, 23.299], [10.389, 6.138, 19.832], [1.201, 4.459, 21.859], [5.463, 2.713, 22.012], [7.923, 1.046, 23.19], [0.531, 6.455, 21.842], [7.956, 0.784, 18.704], [6.239, 5.393, 17.542], [3.083, 1.685, 17.226], [2.749, 4.462, 23.162], [3.55, 9.764, 23.747], [9.009, 3.758, 21.341], [7.332, 6.891, 20.981], [0.13, 2.657, 22.119], [8.042, 2.346, 20.011], [6.168, 8.194, 22.844], [7.018, 6.034, 23.539], [3.955, 4.366, 21.516], [6.483, 4.432, 21.635], [1.227, 8.164, 14.65], [8.883, 9.567, 23.152], [1.294, 8.404, 22.389], [10.034, 4.489, 18.648], [10.118, 2.473, 19.423], [4.984, 6.715, 16.455], [6.936, 6.736, 18.988], [8.144, 7.668, 22.714], [8.086, 3.701, 18.512], [9.292, 2.716, 23.672], [1.049, 6.889, 16.854], [1.618, 2.792, 23.724], [1.719, 6.217, 23.603], [1.273, 0.8, 22.184], [10.372, 9.851, 19.67], [3.803, 7.836, 19.554], [3.768, 5.448, 15.524], [5.109, 6.154, 19.943], [10.38, 9.896, 21.59], [4.022, 7.836, 21.64], [10.056, 1.552, 16.285], [10.256, 0.818, 18.035], [6.306, 0.103, 23.93], [2.135, 4.958, 16.681], [2.662, 0.222, 15.881], [10.326, 4.474, 16.672], [7.913, 8.587, 18.809], [9.853, 7.974, 18.863], [2.009, 8.976, 16.55], [5.329, 9.496, 20.204], [8.055, 4.36, 23.037], [5.531, 8.075, 18.064], [6.586, 0.985, 21.625], [1.692, 1.122, 18.363], [1.246, 5.567, 14.678], [6.816, 2.798, 23.52], [9.448, 6.092, 23.05], [3.972, 0.987, 21.676], [4.174, 6.074, 23.561], [6.294, 10.042, 18.617], [2.848, 1.182, 23.323], [6.056, 2.641, 19.857], [3.747, 8.14, 15.62], [8.727, 6.31, 18.018], [3.942, 3.455, 18.074], [2.194, 3.04, 16.003], [4.734, 10.315, 14.476], [9.993, 5.399, 12.201], [6.622, 6.906, 15.392], [9.387, 6.896, 15.054], [8.094, 5.333, 15.982], [6.07, 3.105, 17.662], [2.708, 8.935, 18.398], [3.132, 6.787, 13.798], [1.17, 9.777, 12.348], [0.014, 9.251, 17.291], [8.05, 8.96, 15.16], [0.322, 2.914, 14.727]]}, "structure_after_r2SCAN": {"cell_angstrom": [10.5, 10.5, 29.0], "elements": "O O O Si O O O Si Si Si O O O O Si O O O O O O O O O O Si Si O O O Si Si O Si O O Si O O O Si Si Si O Si O O Si O O O O O O O O Si O Si O O Si Si O Si O Si Si O Si O O O Hf O O Hf O O Hf O O O Hf O O Hf Hf Hf O O Hf Hf O O O Hf Hf O O O O O O O Hf O Hf Hf Hf O O O O O O O Hf O O Hf O O Hf O Hf O O O Hf Hf O Hf O O O O O O O O Hf Hf O O O O O Tl Tl O O Y Y O Y Tl O Tl Y", "tags": "1001110110101101100000101001101011100010000010100111001000101100001101112212211111121222211122112122221221111212122211112211211111112121122221211111111111111111", "positions_angstrom": [[6.396, 9.291, 12.098], [8.244, 7.063, 5.07], [1.873, 1.411, 6.889], [5.735, 4.915, 11.811], [1.678, 3.565, 12.631], [2.908, 5.944, 9.688], [1.326, 9.439, 7.158], [7.013, 6.845, 10.389], [9.963, 2.714, 9.54], [7.905, 9.722, 8.366], [7.914, 1.729, 13.081], [9.821, 8.393, 6.348], [8.89, 10.132, 11.94], [0.91, 2.958, 10.145], [4.308, 3.884, 6.279], [4.72, 10.328, 10.424], [5.437, 4.793, 10.183], [9.495, 9.501, 8.695], [7.973, 9.884, 5.155], [5.726, 4.216, 5.555], [7.394, 2.097, 5.422], [3.8, 10.243, 7.384], [10.547, 1.409, 12.861], [7.485, 3.846, 7.472], [7.456, 6.066, 9.062], [7.238, 3.66, 5.859], [0.405, 1.994, 6.639], [3.309, 3.639, 10.477], [7.035, 5.922, 11.715], [1.698, 5.361, 7.625], [5.032, 8.921, 11.218], [2.68, 9.256, 8.006], [6.348, 3.634, 12.581], [3.462, 0.718, 9.956], [9.09, 1.852, 10.606], [7.784, 0.582, 7.485], [1.443, 4.853, 6.095], [3.001, 4.612, 5.584], [6.984, 3.352, 15.177], [8.394, 4.509, 5.08], [8.338, 4.94, 8.33], [3.43, 1.327, 7.279], [1.965, 6.646, 8.564], [0.536, 7.417, 8.622], [7.726, 9.365, 11.172], [4.382, 4.26, 7.882], [9.244, 4.178, 9.418], [0.031, 8.687, 7.751], [7.431, 8.528, 7.327], [2.417, 10.015, 9.438], [3.829, 8.52, 12.165], [8.234, 7.887, 10.76], [0.649, 3.451, 6.002], [0.347, 5.81, 5.292], [7.235, 10.028, 9.772], [4.195, 2.248, 6.192], [9.213, 5.822, 5.607], [9.158, 5.789, 7.234], [7.505, 3.205, 13.65], [9.852, 1.128, 5.758], [4.481, 5.568, 12.472], [2.098, 2.931, 11.258], [8.248, 0.815, 5.931], [3.086, 7.684, 7.946], [8.273, 8.459, 5.912], [10.147, 2.132, 8.034], [0.593, 6.98, 15.036], [3.986, 4.662, 9.46], [3.798, 1.894, 8.751], [9.153, 1.248, 12.142], [2.702, 1.37, 11.233], [5.633, 7.727, 10.23], [9.57, 1.209, 21.242], [5.647, 10.046, 21.942], [1.785, 4.484, 18.295], [4.373, 2.903, 23.14], [5.846, 6.366, 21.63], [8.89, 4.103, 13.701], [9.877, 8.126, 20.786], [3.517, 4.982, 19.211], [3.675, 6.324, 17.651], [2.632, 6.639, 20.028], [5.342, 0.971, 17.164], [3.266, 7.929, 22.886], [10.623, 6.244, 19.442], [1.478, 4.579, 21.447], [5.74, 2.833, 21.6], [8.2, 1.166, 22.778], [0.809, 6.575, 21.43], [8.191, 0.882, 18.322], [6.434, 5.492, 17.17], [3.28, 1.794, 16.893], [3.026, 4.582, 22.749], [3.827, 9.884, 23.335], [9.282, 3.874, 20.924], [7.6, 7.019, 20.556], [0.408, 2.777, 21.707], [8.277, 2.435, 19.63], [6.446, 8.314, 22.431], [7.295, 6.154, 23.127], [4.233, 4.486, 21.104], [6.761, 4.552, 21.223], [1.362, 8.264, 14.375], [9.16, 9.687, 22.74], [1.572, 8.524, 21.977], [10.222, 4.592, 18.291], [10.328, 2.571, 19.02], [5.166, 6.799, 16.085], [7.154, 6.849, 18.589], [8.421, 7.788, 22.301], [8.275, 3.808, 18.153], [9.569, 2.836, 23.259], [1.154, 6.984, 16.598], [1.895, 2.912, 23.312], [1.997, 6.338, 23.191], [1.55, 0.92, 21.771], [10.586, 9.943, 19.263], [4.04, 7.953, 19.162], [3.94, 5.514, 15.202], [5.346, 6.273, 19.543], [10.658, 10.016, 21.178], [4.3, 7.956, 21.228], [10.177, 1.589, 15.928], [10.447, 0.903, 17.679], [6.584, 0.223, 23.517], [2.315, 5.053, 16.351], [2.858, 0.345, 15.534], [10.481, 4.542, 16.314], [8.146, 8.685, 18.337], [10.097, 8.056, 18.453], [2.21, 9.108, 16.189], [5.609, 9.614, 19.785], [8.332, 4.48, 22.625], [5.738, 8.183, 17.65], [6.864, 1.105, 21.213], [1.891, 1.216, 18.011], [1.403, 5.689, 14.418], [7.094, 2.919, 23.108], [9.725, 6.212, 22.637], [4.25, 1.107, 21.264], [4.451, 6.194, 23.149], [6.536, 10.136, 18.182], [3.126, 1.302, 22.91], [6.275, 2.73, 19.484], [3.908, 8.215, 15.273], [8.936, 6.387, 17.649], [4.125, 3.569, 17.728], [2.354, 3.139, 15.703], [4.976, 10.492, 14.266], [10.018, 5.618, 12.035], [6.795, 6.962, 15.009], [9.537, 6.968, 14.708], [8.259, 5.396, 15.652], [6.254, 3.21, 17.329], [2.897, 9.034, 18.039], [3.219, 6.831, 13.51], [1.16, 9.65, 12.084], [0.222, 9.363, 16.893], [8.215, 9.026, 14.98], [0.458, 2.978, 14.475]]}, "run_times": ["melt and quench of 2 cells with the learned potential PET-MAD, 64 runs (160 atoms): 2,143 to 5,660 s each on 4 vCPUs (AMD EPYC, Intel Xeon).", "r²SCAN relaxation, 124 runs (160 atoms): 97 to 1,588 s each on 16 vCPUs (AMD EPYC, Intel Xeon).", "HSE06 single point, 4 runs (160 atoms): 531 to 1,010 s each on 16 vCPUs (AMD EPYC, Intel Xeon)."]}